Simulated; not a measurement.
{"series": "Ir through sheets with a divacancy", "what_changes": "the sheet", "about": "These values are gathered from the members' own records, and the series may have further members that aren't given here. A pair of members is compared in the methods that have both. The methods disagree on it if two put it in opposite orders, each by more than any stated margin, and it's otherwise too close to tell if one is within that margin. Signs are counted likewise. A percentage is null where the mean size is within the margin. Agreement between methods doesn't show that they're right.", "quantities": [{"quantity": "the barrier for one neutral atom to pass through, from where it lands on the upper face (0 where it falls into the opening; a low one can hide a deep trap, as it leaves out the energy to get away), in eV", "methods_and_checks": ["Plane-wave PAW DFT in our DFT code, on a neutral, free-standing sheet. r²SCAN+rVV10 (in TaS₂ and NbS₂, rev-vdW-DF2) relaxed the minima and paths, which the learned potential PET-MAD-S 1.6 proposed, and the other functionals are single points at its structures. The barriers are unchecked, as we found no measured one for a metal's passage through a known opening. Against related measurements, mostly on supported sheets or bulk crystals, r²SCAN+rVV10 missed two of our marks. Taking a top under the free atom's energy plus 0.3 eV as passable, it gave 4 of 5 reported outcomes (3 of them inferred with DFT's help), but not the only one that was blocked, Au at bilayer silica. For K on graphene it gave a binding 46% (0.46 eV) stronger, and a height just over 7% lower, than those on graphite, against marks of 25% and 7%. It met our marks on 6 bond lengths in graphene's holes (1.2% off on average; 4 are EXAFS fits of N-doped carbon powders) and on adatoms' sites and magnetism (5 of 6 right, but not Co's site). The search can miss a lower path or minimum. A second one, with other random starts and twice the effort, moved 5 of 58 random cases' barriers by over 0.1 eV: one down by 0.4 eV (53%), and four up by 8 to 14%. Another learned potential led DFT to a barrier over 0.1 eV lower in 2 of 27 (by 4 to 5%), and to such a deeper minimum in 1 of 28 (by 7% of its binding). Cells about twice as large moved 10 barriers by 0.05 eV on average (1.5% of their mean, but 45% of the smallest), and their binding energies by up to 7%, though the cases that depend most on the k-mesh weren't among them. In 4 cases VASP, on the same structures, differed by up to 0.02 eV in the barrier (at most 8%) and up to 0.13 eV in the binding energy (29% of that one)."], "members": [{"member": "graphene", "note": "In r²SCAN+rVV10 the opening holds the atom 7.4 eV more tightly than the perfect sheet does, so getting away costs more than passing.", "r²SCAN+rVV10": 0.74, "HSE06+rVV10": 0.7, "rev-vdW-DF2": 0.77, "RPBE": 0.96}, {"member": "monolayer h-BN", "note": "In r²SCAN+rVV10 the opening holds the atom 8.2 eV more tightly than the perfect sheet does, so getting away costs more than passing.", "r²SCAN+rVV10": 0.67, "HSE06+rVV10": 0.58, "rev-vdW-DF2": 0.74, "RPBE": 0.81}], "agreement": {"margin": 0.1, "all methods": {"on_each_member's_sign": {"agree": 2, "disagree": 0}, "on_each_pair's_order": {"agree": 0, "disagree": 0, "too_close_to_tell": 1}}, "HSE06+rVV10 against r²SCAN+rVV10": {"on_each_member's_sign": {"agree": 2, "disagree": 0}, "on_each_pair's_order": {"agree": 0, "disagree": 0, "too_close_to_tell": 1}, "mean_difference": -0.065, "mean_absolute_difference_as_percent_of_the_mean_size": 9.2, "mean_absolute_difference_in_changes_between_members_as_percent_of_their_mean_size": null}, "rev-vdW-DF2 against r²SCAN+rVV10": {"on_each_member's_sign": {"agree": 2, "disagree": 0}, "on_each_pair's_order": {"agree": 0, "disagree": 0, "too_close_to_tell": 1}, "mean_difference": 0.05, "mean_absolute_difference_as_percent_of_the_mean_size": 7.1, "mean_absolute_difference_in_changes_between_members_as_percent_of_their_mean_size": null}, "RPBE against r²SCAN+rVV10": {"on_each_member's_sign": {"agree": 2, "disagree": 0}, "on_each_pair's_order": {"agree": 0, "disagree": 0, "too_close_to_tell": 1}, "mean_difference": 0.18, "mean_absolute_difference_as_percent_of_the_mean_size": 25.5, "mean_absolute_difference_in_changes_between_members_as_percent_of_their_mean_size": null}}}, {"quantity": "the atom's binding energy in the deepest minimum that was found at the opening with the sheet's atoms in their places, from the free atom (positive where it binds), in eV", "methods_and_checks": ["Plane-wave PAW DFT in our DFT code, on a neutral, free-standing sheet. r²SCAN+rVV10 (in TaS₂ and NbS₂, rev-vdW-DF2) relaxed the minima and paths, which the learned potential PET-MAD-S 1.6 proposed, and the other functionals are single points at its structures. The barriers are unchecked, as we found no measured one for a metal's passage through a known opening. Against related measurements, mostly on supported sheets or bulk crystals, r²SCAN+rVV10 missed two of our marks. Taking a top under the free atom's energy plus 0.3 eV as passable, it gave 4 of 5 reported outcomes (3 of them inferred with DFT's help), but not the only one that was blocked, Au at bilayer silica. For K on graphene it gave a binding 46% (0.46 eV) stronger, and a height just over 7% lower, than those on graphite, against marks of 25% and 7%. It met our marks on 6 bond lengths in graphene's holes (1.2% off on average; 4 are EXAFS fits of N-doped carbon powders) and on adatoms' sites and magnetism (5 of 6 right, but not Co's site). The search can miss a lower path or minimum. A second one, with other random starts and twice the effort, moved 5 of 58 random cases' barriers by over 0.1 eV: one down by 0.4 eV (53%), and four up by 8 to 14%. Another learned potential led DFT to a barrier over 0.1 eV lower in 2 of 27 (by 4 to 5%), and to such a deeper minimum in 1 of 28 (by 7% of its binding). Cells about twice as large moved 10 barriers by 0.05 eV on average (1.5% of their mean, but 45% of the smallest), and their binding energies by up to 7%, though the cases that depend most on the k-mesh weren't among them. In 4 cases VASP, on the same structures, differed by up to 0.02 eV in the barrier (at most 8%) and up to 0.13 eV in the binding energy (29% of that one)."], "members": [{"member": "graphene", "r²SCAN+rVV10": 8.61, "HSE06+rVV10": 8.46, "rev-vdW-DF2": 8.36, "RPBE": 7.09}, {"member": "monolayer h-BN", "r²SCAN+rVV10": 9.29, "HSE06+rVV10": 9.24, "rev-vdW-DF2": 9.35, "RPBE": 8.23}], "agreement": {"margin": 0.1, "all methods": {"on_each_member's_sign": {"agree": 2, "disagree": 0}, "on_each_pair's_order": {"agree": 1, "disagree": 0}}, "HSE06+rVV10 against r²SCAN+rVV10": {"on_each_member's_sign": {"agree": 2, "disagree": 0}, "on_each_pair's_order": {"agree": 1, "disagree": 0}, "mean_difference": -0.1, "mean_absolute_difference_as_percent_of_the_mean_size": 1.1, "mean_absolute_difference_in_changes_between_members_as_percent_of_their_mean_size": 14.7}, "rev-vdW-DF2 against r²SCAN+rVV10": {"on_each_member's_sign": {"agree": 2, "disagree": 0}, "on_each_pair's_order": {"agree": 1, "disagree": 0}, "mean_difference": -0.095, "mean_absolute_difference_as_percent_of_the_mean_size": 1.7, "mean_absolute_difference_in_changes_between_members_as_percent_of_their_mean_size": 45.6}, "RPBE against r²SCAN+rVV10": {"on_each_member's_sign": {"agree": 2, "disagree": 0}, "on_each_pair's_order": {"agree": 1, "disagree": 0}, "mean_difference": -1.29, "mean_absolute_difference_as_percent_of_the_mean_size": 14.4, "mean_absolute_difference_in_changes_between_members_as_percent_of_their_mean_size": 67.6}}}]}